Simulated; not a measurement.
{"material": "Sc₃CoC₄ on c-BN(110)", "family": "contacts to nitride semiconductors", "design": {"semiconductor": "c-BN", "face": "(110)", "contact": "Sc3CoC4"}, "name": "Sc₃CoC₄ on c-BN(110)", "semiconductor": "c-BN", "semiconductor_face": "(110)", "contact": "Sc3CoC4", "contact_structure": "relaxed from COD 4109719", "contact_space_group": "Immm", "spin": "none, so any magnetic order is left out", "terminating_element": null, "segregated_element": null, "method": "Periodic cells of alternating semiconductor and contact, each with two interfaces and its own orientation of the contact, which takes the strain. The learned potential PET-MAD chose each cell's endings and arrangement. Our DFT code then relaxed all but the semiconductor's middle in r²SCAN (PAW, 480 eV). A barrier joins r²SCAN's Fermi level to the bulk's HSE06 band edges through the electrostatic potential in that middle, with spin–orbit coupling in the valence edge. It and the interface energy are means of the cell's two interfaces. The interface energy is against the bulk semiconductor and the strained contact, whose strain energy is the learned potential's, at the chemical potentials given, which are in the middle of any range that is left free, and against the pure element for any added atoms. That with no reservoir has each cell at the potentials that favour it least, of those that the two crystals allow. A relaxation has settled once its forces are under 0.12 eV/Å and the next step promises under 0.03 eV, or once they are under 0.35 eV/Å and two steps have gained under 0.03 eV.", "check_against_measurements": {"summary": "This method failed its comparison with measurements on such contacts. Against published electron barriers of 13 contacts on GaN and AlN, it was 1.16 eV off (root mean square), though studies of n-type and p-type layers differ by more than that among themselves. Within one study, the difference between two contacts was 1.00 eV off, which is worse than the 0.42 eV of predicting none. AlGaN₂, BN, most compounds and interface energies are unchecked. That comparison came before the search was made to favour stoichiometric faces, and a rerun of most of its cases was still worse than predicting none. The calculated gaps of GaN and AlN are 3.15 and 5.61 eV, against a measured 3.43 (Liu et al., MRS Proceedings) and 6.02 (Physical Review B 82, 075208, 2010). So these values are this method's, and aren't known to be a real contact's.", "properties": {}}, "notes": ["with one cell, the barrier is that of the arrangement found, and another search could give a different one", "every interface is clean and at 0 K; the search lets the outer 3 to 4 Å of each crystal mix, which for a reactive metal can take up most or all of the contact, as that may be only 11 Å thick", "the search is short and can miss the lowest arrangement, and the barriers have no image lowering or band bending", "the k-mesh is shifted to leave out the zone's centre, so states at a band's very edge aren't sampled; a negative barrier means that the Fermi level lies in the band, and its size is rough", "VASP supplied the band edges' small steps from the k-mesh to the true extrema, and the spin–orbit shift", "in choosing the cells, any more or less N than a stoichiometric face has was priced at whichever end of the semiconductor's range of chemical potentials favours it least"], "caution": "Some of these results are doubtful; see the notes after them.", "electron_barrier_eV": 2.53, "hole_barrier_eV": 3.25, "hse06_band_gap_eV": 5.78, "interface_energy_J_per_m2": 1.89, "interface_energy_with_no_reservoir_J_per_m2": 3.59, "values_are": "means over the cells", "cells_without_a_result": 0, "barrier_standard_error_eV": 0.27, "barrier_standard_error_is": "from the 0.27 eV by which such a contact's cells usually scatter", "chemical_potentials_against_the_elements_eV": {"B": -1.32, "N": -1.32, "Sc": -0.54, "Co": -1.63, "C": -0.41}, "cells": [{"contact_face": "(101)", "contact_strains_percent": [2.5, 0.9], "area_angstrom2": 55.4, "formula": "C32B75Co8N79Sc30", "electron_barrier_eV": 2.53, "hole_barrier_eV": 3.25, "interface_energy_J_per_m2": 1.89, "rough_electron_barriers_at_the_semiconductors_upper_and_lower_faces_from_the_field_in_its_middle_eV": [2.62, 2.44], "k_mesh": [6, 2, 1], "largest_force_eV_per_angstrom": 0.177, "relaxation_settled": false, "thickest_mixed_layer_angstrom": 0.5, "contact_atoms": 70, "contact_atoms_over_3.6_angstrom_from_the_semiconductors": 40, "structure_from_the_learned_potential": {"lattice_angstrom": [[2.555, 3.613, 0.0], [-10.22, 7.227, 0.0], [0.902, 0.669, 32.14]], "species": ["Sc", "Sc", "C", "C", "C", "C", "Co", "Co", "C", "C", "C", "C", "Sc", "Sc", "Sc", "Sc", "Sc", "N", "N", "Sc", "N", "B", "B", "N", "N", "N", "B", "N", "B", "B", "N", "B", "B", "N", "N", "B", "B", "N", "N", "N", "B", "B", "N", "B", "N", "B", "N", "N", "N", "B", "B", "N", "B", "B", "N", "N", "N", "N", "N", "N", "B", "B", "B", "B", "B", "B", "N", "N", "N", "N", "N", "N", "B", "B", "B", "B", "B", "B", "N", "N", "N", "N", "N", "N", "B", "B", "B", "B", "B", "B", "N", "N", "N", "N", "N", "N", "B", "B", "B", "B", "B", "B", "N", "N", "N", "N", "N", "N", "B", "B", "B", "B", "B", "B", "N", "N", "N", "N", "N", "N", "B", "B", "B", "B", "B", "B", "B", "B", "N", "N", "B", "N", "B", "B", "N", "N", "N", "B", "B", "B", "N", "N", "N", "B", "B", "N", "B", "B", "N", "N", "B", "B", "N", "B", "N", "N", "B", "N", "B", "N", "N", "B", "B", "B", "B", "N", "B", "N", "N", "N", "N", "Sc", "Sc", "N", "Sc", "Sc", "Sc", "Sc", "C", "C", "C", "C", "Co", "Co", "C", "C", "C", "C", "Sc", "Sc", "Sc", "Sc", "Sc", "Sc", "C", "C", "C", "C", "Co", "Co", "C", "C", "C", "C", "Sc", "Sc", "Sc", "Sc", "Sc", "Sc", "C", "C", "C", "C", "Co", "Co", "C", "C", "C", "C", "Sc", "Sc", "Sc", "Sc"], "cartesian_positions_angstrom": [[-2.803, 3.844, -11.782], [-6.623, 9.209, -11.724], [-4.167, 5.692, -11.209], [-5.001, 4.487, -11.197], [1.384, 2.61, -11.152], [-0.304, 0.205, -11.092], [-0.636, 2.251, -10.792], [-4.473, 7.723, -10.672], [-7.365, 6.119, -10.399], [-0.944, 4.393, -10.371], [-2.633, 1.93, -10.347], [-6.536, 7.309, -10.302], [-8.673, 7.948, -9.82], [-2.338, 6.238, -9.575], [-5.346, 5.651, -9.219], [0.982, 3.677, -9.138], [-2.003, 3.318, -8.757], [-3.622, 4.687, -8.519], [-8.142, 9.228, -8.117], [-6.212, 8.402, -7.934], [-7.535, 6.372, -7.164], [-3.761, 5.401, -7.147], [1.123, 1.839, -7.118], [-5.071, 6.301, -7.063], [-0.079, 2.721, -7.051], [-2.522, 6.285, -7.03], [-1.304, 1.857, -6.887], [-2.571, 2.616, -6.894], [-6.356, 5.64, -6.794], [-1.3, 5.595, -6.741], [-8.976, 8.101, -5.876], [-7.637, 7.201, -5.816], [-5.104, 3.616, -5.78], [-6.374, 4.518, -5.786], [-3.833, 4.492, -5.775], [-0.025, 3.582, -5.751], [-5.106, 7.235, -5.757], [1.284, 4.443, -5.769], [-6.391, 8.076, -5.745], [-1.287, 4.482, -5.736], [-2.576, 3.612, -5.694], [0.005, 0.165, -5.519], [-7.665, 9.912, -4.538], [-6.359, 8.989, -4.516], [-7.677, 6.308, -4.491], [-3.831, 5.415, -4.48], [-5.1, 6.323, -4.479], [-2.55, 6.325, -4.477], [-0.012, 2.694, -4.475], [1.267, 1.816, -4.454], [-6.38, 5.427, -4.445], [-2.554, 2.703, -4.441], [-1.285, 5.431, -4.417], [-1.293, 1.824, -4.404], [-6.387, 8.13, -3.194], [-3.832, 4.517, -3.194], [-6.387, 4.517, -3.194], [-1.278, 4.517, -3.194], [-8.942, 8.13, -3.194], [-1.278, 0.903, -3.194], [-7.665, 7.227, -3.194], [-5.11, 3.613, -3.194], [-5.11, 7.227, -3.194], [-2.555, 3.613, -3.194], [-10.22, 7.227, -3.194], [0.0, 3.613, -3.194], [-7.665, 6.323, -1.916], [-2.555, 6.323, -1.916], [-5.11, 6.323, -1.916], [-2.555, 2.71, -1.916], [-7.665, 9.936, -1.916], [0.0, 2.71, -1.916], [-6.387, 9.033, -1.916], [-3.832, 5.42, -1.916], [-6.387, 5.42, -1.916], [-1.278, 5.42, -1.916], [1.278, 1.807, -1.916], [-1.278, 1.807, -1.916], [-6.387, 8.13, -0.639], [-3.832, 4.517, -0.639], [-6.387, 4.517, -0.639], [-1.278, 4.517, -0.639], [-8.942, 8.13, -0.639], [-1.278, 0.903, -0.639], [-7.665, 7.227, -0.639], [-5.11, 3.613, -0.639], [-5.11, 7.227, -0.639], [-2.555, 3.613, -0.639], [0.0, 0.0, -0.639], [0.0, 3.613, -0.639], [-7.665, 6.323, 0.639], [-2.555, 6.323, 0.639], [-5.11, 6.323, 0.639], [-2.555, 2.71, 0.639], [-7.665, 9.936, 0.639], [0.0, 2.71, 0.639], [-6.387, 9.033, 0.639], [-3.832, 5.42, 0.639], [-6.387, 5.42, 0.639], [-1.278, 5.42, 0.639], [-8.942, 9.033, 0.639], [-1.278, 1.807, 0.639], [-6.387, 8.13, 1.916], [-3.832, 4.517, 1.916], [-6.387, 4.517, 1.916], [-1.278, 4.517, 1.916], [-8.942, 8.13, 1.916], [-1.278, 0.903, 1.916], [-7.665, 7.227, 1.916], [-5.11, 3.613, 1.916], [-5.11, 7.227, 1.916], [-2.555, 3.613, 1.916], [-10.22, 7.227, 1.916], [0.0, 3.613, 1.916], [-7.665, 6.323, 3.194], [-2.555, 6.323, 3.194], [-5.11, 6.323, 3.194], [-2.555, 2.71, 3.194], [-7.665, 9.936, 3.194], [0.0, 2.71, 3.194], [-6.387, 9.033, 3.194], [-3.832, 5.42, 3.194], [-6.387, 5.42, 3.194], [-1.278, 5.42, 3.194], [1.278, 1.807, 3.194], [-1.278, 1.807, 3.194], [-0.015, 3.621, 4.413], [-5.116, 3.626, 4.439], [-1.287, 0.891, 4.458], [-8.945, 8.118, 4.455], [0.003, -0.008, 4.443], [-1.292, 4.504, 4.465], [-2.569, 3.603, 4.461], [-7.657, 7.219, 4.467], [-6.388, 4.51, 4.478], [-6.382, 8.124, 4.485], [-3.838, 4.515, 4.493], [-5.108, 7.219, 4.482], [-1.302, 1.814, 5.677], [-8.947, 9.012, 5.689], [-0.005, 2.672, 5.715], [-7.677, 9.916, 5.735], [-2.589, 2.667, 5.746], [-6.374, 9.031, 5.731], [-3.846, 5.438, 5.747], [-7.659, 6.322, 5.767], [-1.297, 5.387, 5.758], [-6.388, 5.424, 5.769], [-2.558, 6.297, 5.797], [-5.117, 6.311, 5.793], [-0.052, 3.739, 6.739], [-5.123, 3.802, 6.788], [-8.994, 8.113, 6.972], [2.517, 3.595, 6.98], [-1.293, 4.393, 6.985], [1.24, 4.451, 6.999], [-7.668, 7.245, 7.04], [-6.365, 4.487, 7.027], [-2.561, 3.527, 7.065], [-6.379, 8.144, 7.075], [-3.837, 4.475, 7.094], [-5.062, 7.212, 7.125], [-6.432, 9.308, 8.073], [1.216, 1.864, 8.097], [-1.311, 1.841, 8.13], [-7.776, 9.872, 8.35], [-3.815, 5.458, 8.345], [-7.845, 6.523, 8.366], [-2.454, 2.653, 8.383], [-4.851, 6.462, 8.481], [-0.026, 2.211, 8.695], [-6.655, 5.137, 9.249], [-1.019, 4.109, 9.288], [-2.776, 5.321, 9.309], [-7.482, 8.15, 10.079], [-3.703, 3.175, 10.144], [-0.396, 0.717, 10.598], [-4.145, 6.117, 10.772], [-0.008, 5.042, 11.216], [-5.524, 7.958, 11.187], [-6.334, 6.69, 11.257], [-1.718, 2.608, 11.306], [-8.434, 6.302, 11.627], [-1.987, 4.587, 11.85], [-7.902, 9.616, 11.896], [-8.79, 8.4, 11.914], [-4.046, 4.234, 12.156], [-2.338, 6.634, 12.166], [0.139, 3.064, 12.598], [-6.262, 4.865, 12.64], [-2.914, 2.514, 13.324], [-6.793, 7.902, 13.215], [-3.433, 5.585, 13.952], [-9.816, 7.358, 13.823], [-5.644, 6.235, 14.49], [0.782, 4.41, 14.482], [-0.93, 1.984, 14.479], [-4.814, 7.423, 14.488], [-7.678, 5.84, 14.851], [-1.258, 4.043, 14.872], [-3.294, 3.659, 15.35], [-7.145, 9.069, 15.257], [-7.99, 7.879, 15.263], [-1.577, 6.087, 15.35], [-5.511, 4.333, 15.923], [0.891, 2.505, 15.881], [-2.141, 1.953, 16.523], [-6.019, 7.391, 16.509], [-2.652, 5.026, 17.144], [-9.051, 6.819, 17.113], [-4.867, 5.696, 17.725], [1.534, 3.862, 17.725], [-0.178, 1.441, 17.726], [-4.032, 6.88, 17.727], [-6.896, 5.307, 18.136], [-0.485, 3.486, 18.165], [-2.516, 3.109, 18.558], [-6.373, 8.528, 18.534], [-7.212, 7.331, 18.543], [-0.8, 5.543, 18.564], [-4.732, 3.794, 19.189], [-8.556, 9.173, 19.137], [-1.362, 1.387, 19.771], [-5.229, 6.856, 19.764]]}, "structure_relaxed_in_r2scan": {"lattice_angstrom": [[2.555, 3.613, 0.0], [-10.22, 7.227, 0.0], [1.08, 0.613, 32.122]], "species": ["Sc", "Sc", "C", "C", "C", "C", "Co", "Co", "C", "C", "C", "C", "Sc", "Sc", "Sc", "Sc", "Sc", "N", "N", "Sc", "N", "B", "B", "N", "N", "N", "B", "N", "B", "B", "N", "B", "B", "N", "N", "B", "B", "N", "N", "N", "B", "B", "N", "B", "N", "B", "N", "N", "N", "B", "B", "N", "B", "B", "N", "N", "N", "N", "N", "N", "B", "B", "B", "B", "B", "B", "N", "N", "N", "N", "N", "N", "B", "B", "B", "B", "B", "B", "N", "N", "N", "N", "N", "N", "B", "B", "B", "B", "B", "B", "N", "N", "N", "N", "N", "N", "B", "B", "B", "B", "B", "B", "N", "N", "N", "N", "N", "N", "B", "B", "B", "B", "B", "B", "N", "N", "N", "N", "N", "N", "B", "B", "B", "B", "B", "B", "B", "B", "N", "N", "B", "N", "B", "B", "N", "N", "N", "B", "B", "B", "N", "N", "N", "B", "B", "N", "B", "B", "N", "N", "B", "B", "N", "B", "N", "N", "B", "N", "B", "N", "N", "B", "B", "B", "B", "N", "B", "N", "N", "N", "N", "Sc", "Sc", "N", "Sc", "Sc", "Sc", "Sc", "C", "C", "C", "C", "Co", "Co", "C", "C", "C", "C", "Sc", "Sc", "Sc", "Sc", "Sc", "Sc", "C", "C", "C", "C", "Co", "Co", "C", "C", "C", "C", "Sc", "Sc", "Sc", "Sc", "Sc", "Sc", "C", "C", "C", "C", "Co", "Co", "C", "C", "C", "C", "Sc", "Sc", "Sc", "Sc"], "cartesian_positions_angstrom": [[-2.867, 3.92, -11.765], [-6.67, 9.294, -11.725], [-4.215, 5.771, -11.19], [-5.05, 4.568, -11.166], [1.341, 2.716, -11.13], [-0.368, 0.299, -11.068], [-0.669, 2.317, -10.744], [-4.522, 7.811, -10.628], [-7.398, 6.19, -10.343], [-0.963, 4.417, -10.313], [-2.684, 1.974, -10.354], [-6.572, 7.388, -10.275], [-8.704, 8.022, -9.801], [-2.376, 6.307, -9.54], [-5.363, 5.726, -9.213], [0.959, 3.747, -9.04], [-2.068, 3.334, -8.758], [-3.644, 4.728, -8.505], [-8.152, 9.244, -8.09], [-6.212, 8.438, -7.971], [-7.519, 6.4, -7.155], [-3.755, 5.417, -7.134], [1.113, 1.877, -7.085], [-5.081, 6.31, -7.052], [-0.07, 2.764, -7.015], [-2.516, 6.301, -7.019], [-1.281, 1.794, -7.038], [-2.568, 2.626, -6.882], [-6.361, 5.656, -6.777], [-1.293, 5.617, -6.722], [-8.973, 8.121, -5.834], [-7.635, 7.223, -5.835], [-5.092, 3.642, -5.796], [-6.382, 4.529, -5.773], [-3.825, 4.515, -5.763], [-0.018, 3.605, -5.768], [-5.117, 7.251, -5.764], [1.293, 4.472, -5.75], [-6.392, 8.098, -5.741], [-1.287, 4.499, -5.731], [-2.573, 3.624, -5.729], [-0.002, 0.169, -5.527], [-7.664, 9.929, -4.514], [-6.36, 9.005, -4.529], [-7.676, 6.32, -4.488], [-3.83, 5.423, -4.491], [-5.098, 6.325, -4.468], [-2.555, 6.333, -4.467], [-0.004, 2.706, -4.464], [1.268, 1.826, -4.472], [-6.384, 5.437, -4.453], [-2.555, 2.708, -4.441], [-1.289, 5.438, -4.433], [-1.289, 1.822, -4.448], [-6.387, 8.13, -3.194], [-3.832, 4.517, -3.194], [-6.387, 4.517, -3.194], [-1.278, 4.517, -3.194], [-8.942, 8.13, -3.194], [-1.278, 0.903, -3.194], [-7.665, 7.227, -3.194], [-5.11, 3.613, -3.194], [-5.11, 7.227, -3.194], [-2.555, 3.613, -3.194], [-10.22, 7.227, -3.194], [0.0, 3.613, -3.194], [-7.665, 6.323, -1.916], [-2.555, 6.323, -1.916], [-5.11, 6.323, -1.916], [-2.555, 2.71, -1.916], [-7.665, 9.936, -1.916], [0.0, 2.71, -1.916], [-6.387, 9.033, -1.916], [-3.832, 5.42, -1.916], [-6.387, 5.42, -1.916], [-1.278, 5.42, -1.916], [1.278, 1.807, -1.916], [-1.278, 1.807, -1.916], [-6.387, 8.13, -0.639], [-3.832, 4.517, -0.639], [-6.387, 4.517, -0.639], [-1.278, 4.517, -0.639], [-8.942, 8.13, -0.639], [-1.278, 0.903, -0.639], [-7.665, 7.227, -0.639], [-5.11, 3.613, -0.639], [-5.11, 7.227, -0.639], [-2.555, 3.613, -0.639], [0.0, 0.0, -0.639], [0.0, 3.613, -0.639], [-7.665, 6.323, 0.639], [-2.555, 6.323, 0.639], [-5.11, 6.323, 0.639], [-2.555, 2.71, 0.639], [-7.665, 9.936, 0.639], [0.0, 2.71, 0.639], [-6.387, 9.033, 0.639], [-3.832, 5.42, 0.639], [-6.387, 5.42, 0.639], [-1.278, 5.42, 0.639], [-8.942, 9.033, 0.639], [-1.278, 1.807, 0.639], [-6.387, 8.13, 1.916], [-3.832, 4.517, 1.916], [-6.387, 4.517, 1.916], [-1.278, 4.517, 1.916], [-8.942, 8.13, 1.916], [-1.278, 0.903, 1.916], [-7.665, 7.227, 1.916], [-5.11, 3.613, 1.916], [-5.11, 7.227, 1.916], [-2.555, 3.613, 1.916], [-10.22, 7.227, 1.916], [0.0, 3.613, 1.916], [-7.665, 6.323, 3.194], [-2.555, 6.323, 3.194], [-5.11, 6.323, 3.194], [-2.555, 2.71, 3.194], [-7.665, 9.936, 3.194], [0.0, 2.71, 3.194], [-6.387, 9.033, 3.194], [-3.832, 5.42, 3.194], [-6.387, 5.42, 3.194], [-1.278, 5.42, 3.194], [1.278, 1.807, 3.194], [-1.278, 1.807, 3.194], [-0.014, 3.618, 4.439], [-5.112, 3.629, 4.456], [-1.284, 0.896, 4.456], [-8.938, 8.125, 4.455], [0.005, -0.003, 4.465], [-1.289, 4.512, 4.463], [-2.562, 3.607, 4.481], [-7.649, 7.229, 4.476], [-6.379, 4.524, 4.472], [-6.376, 8.139, 4.475], [-3.833, 4.524, 4.487], [-5.102, 7.235, 4.488], [-1.299, 1.805, 5.709], [-8.943, 9.025, 5.719], [-0.004, 2.682, 5.715], [-7.665, 9.936, 5.741], [-2.576, 2.68, 5.746], [-6.359, 9.056, 5.75], [-3.84, 5.451, 5.765], [-7.642, 6.351, 5.759], [-1.275, 5.394, 5.792], [-6.376, 5.451, 5.787], [-2.546, 6.316, 5.796], [-5.105, 6.336, 5.777], [-0.04, 3.684, 6.825], [-5.12, 3.809, 6.816], [-8.971, 8.15, 6.976], [2.541, 3.615, 7.02], [-1.275, 4.416, 6.976], [1.244, 4.473, 6.996], [-7.647, 7.295, 7.051], [-6.354, 4.506, 7.018], [-2.548, 3.561, 7.075], [-6.359, 8.194, 7.056], [-3.833, 4.502, 7.087], [-5.065, 7.253, 7.121], [-6.402, 9.346, 8.124], [1.248, 1.848, 8.203], [-1.31, 1.873, 8.162], [-7.747, 9.907, 8.381], [-3.81, 5.53, 8.311], [-7.813, 6.579, 8.346], [-2.456, 2.733, 8.378], [-4.892, 6.493, 8.452], [-0.03, 2.398, 8.54], [-6.628, 5.227, 9.212], [-0.945, 4.24, 9.221], [-2.708, 5.561, 9.191], [-7.42, 8.221, 10.013], [-3.663, 3.251, 10.109], [-0.295, 0.814, 10.438], [-4.08, 6.181, 10.738], [0.097, 5.121, 11.172], [-5.472, 7.998, 11.188], [-6.275, 6.757, 11.25], [-1.632, 2.671, 11.277], [-8.359, 6.361, 11.576], [-1.91, 4.652, 11.746], [-7.809, 9.657, 11.863], [-8.679, 8.468, 11.891], [-3.955, 4.272, 12.118], [-2.232, 6.659, 12.136], [0.232, 3.124, 12.564], [-6.165, 4.904, 12.634], [-2.82, 2.559, 13.307], [-6.683, 7.946, 13.231], [-3.332, 5.62, 13.931], [-9.706, 7.402, 13.799], [-5.54, 6.272, 14.489], [0.886, 4.459, 14.452], [-0.828, 2.032, 14.453], [-4.702, 7.463, 14.481], [-7.564, 5.878, 14.859], [-1.144, 4.072, 14.891], [-3.186, 3.692, 15.332], [-7.026, 9.114, 15.246], [-7.877, 7.912, 15.25], [-1.465, 6.12, 15.334], [-5.405, 4.367, 15.913], [1.01, 2.537, 15.865], [-2.035, 1.985, 16.512], [-5.91, 7.428, 16.501], [-2.55, 5.064, 17.141], [-8.94, 6.859, 17.105], [-4.767, 5.734, 17.724], [1.638, 3.902, 17.719], [-0.068, 1.481, 17.72], [-3.924, 6.92, 17.727], [-6.784, 5.343, 18.137], [-0.386, 3.523, 18.127], [-2.403, 3.138, 18.552], [-6.246, 8.567, 18.532], [-7.09, 7.37, 18.547], [-0.691, 5.572, 18.551], [-4.621, 3.821, 19.166], [-8.441, 9.216, 19.13], [-1.26, 1.421, 19.757], [-5.11, 6.881, 19.756]]}}], "notes_on_the_results": {"notes": ["in cell 1 one or more of the contact's atoms have at least four N neighbours, as in their nitride, which the mixed layer's thickness can miss; the barrier is that of this reacted interface", "the relaxation of cell 1 stopped before it had settled, so those values aren't a fully relaxed interface's", "the search could add or remove atoms at the chemical potentials given, as if from a reservoir, and the interface energy includes what that gained; had the two crystals been their only source, with pure elements left over, the same cells would give 3.59 J/m², or less if those elements reacted in turn"]}, "run_times": ["structure search with the learned potential PET-MAD (224 atoms): 1,683 s on 16 vCPUs (AMD EPYC).", "r²SCAN relaxation in our DFT code (224 atoms): 989 s on 16 vCPUs (AMD EPYC).", "r²SCAN single point in our DFT code (224 atoms): 469 s on 16 vCPUs (AMD EPYC)."]}